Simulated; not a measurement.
{"formula": "Y3RhPt2Zn3", "space_group": "P-62m", "property": "Bader charges", "method": {"name": "r²SCAN, with Bader's analysis of the density", "program": "our DFT code", "known_error": "In our tests on over 100 crystals, our DFT code's and VASP's mean charges of an element differed by 0.01 e in the median, and by about 0.3 e at most, in perchlorates, where our DFT code's match a calculation with all the electrons."}, "notes": ["A Bader charge is not an oxidation state: in a salt it's usually smaller, and in an alloy it also counts how the atoms share the space.", "Our own script averages the atoms' charges, and gives any maximum of the density on a bond between two like atoms of a non-metal or metalloid to those atoms.", "Electrons between the atoms, as in an electride, count as an atom's unless the density has a maximum there.", "The values leave out spin–orbit coupling."], "structure": {"cell": {"a": 7.186, "c": 3.882}, "sites": [["Y", "3f", 0.4022, 0, 0], ["Rh", "1a", 0, 0, 0], ["Pt", "2d", "1/3", "2/3", 0.5], ["Zn", "3g", 0.7568, 0, 0.5]], "relaxed_in": "r²SCAN", "starting_structure": "a calculated one from the Open Quantum Materials Database"}, "values": {"mean_charges_e": {"Y": 1.73, "Rh": -1.32, "Pt": -1.86, "Zn": -0.05}, "mean_basin_volumes_Å3": {"Y": 14.9, "Rh": 22.7, "Pt": 28.2, "Zn": 16.6}}, "ground_state": {"method": "r²SCAN", "program": "our DFT code", "energy_above_hull_meV_per_atom": 9, "magnetic_order": "none"}, "run_times": {"this_property": ["Our DFT code, r²SCAN single point with Bader charges (9 atoms, 637 k-points): 21 s on 4 vCPUs (AMD EPYC)."]}}